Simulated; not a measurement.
{"material": "amorphous SiO₂/largely crystalline HfO₂ with an oxide layer of 75% Dy and 25% Sm", "family": "dipole layers between amorphous silica and largely crystalline hafnia", "design": {"dopant": "Dy", "codopant": "Sm", "share": 25}, "added_cations_1e14_per_cm2": {"Dy": 5.44, "Sm": 1.81}, "method": "Learned potentials made this structure. NEP89 quenched the two films, and PET-MAD relaxed them, and then, with every mass set to 25 u, melted the middle of the stack at 5000 K, held it at 3200 K for 4.5 ps, cooled it to 1400 K in 9 ps and then to 100 K, and relaxed it. r²SCAN in our DFT code at 500 eV (PAW, Γ point, dipole correction) then relaxed it for up to 12 steps, towards 0.12 eV/Å. Atoms tagged 0 stayed where the potentials put them, and those tagged 2 moved as one body. The undoped stacks' and crystalline oxides' values were calculated beforehand in our DFT code, with the same PAW files. A threshold shift is the vacuum step of a blank, which is the same stack with a layer of HfO₂, less this stack's. The learned potential is poor for open 4f shells, so it melted Y in place of Dy, and only the DFT relaxation tells the two apart. There Dy is trivalent, with its 4f electrons held in the core, so their levels are left out of the gap. The learned potential is poor for open 4f shells, so it melted Y in place of Sm, and only the DFT relaxation tells the two apart. There Sm is trivalent, with its 4f electrons held in the core, so their levels are left out of the gap.", "check_against_measurements": "This method missed its check: for six elements, differences between mean shifts were 0.32 V off, where 0.25 was allowed and predicting no change gives 0.44. That supports a large change's direction, and not its size. The other quantities are unchecked. Measured with Dy alone, in other stacks: about −0.25 V from a 1 nm cap, of which an unknown share reached the interface (Van Elshocht et al., Journal of Vacuum Science and Technology B 27, 209, 2009). No measured shift was compared for Sm.", "limits": "There is no silicon channel, gate metal or fixed charge, and the layer was put at the interface by hand. The potentials have no explicit long-range electrostatics. PET-MAD's energies favour large dipoles more than r²SCAN's do, so it probably exaggerates differences between layers. The slab's free faces can set its gap. The melt's height is fixed by an assumed volume for each oxide, which the added thickness mostly repeats.", "note": "This is one small glass. Its step scatters from glass to glass by 0.6 to 1.2 V, depending on the layer, so only the mean of many is a prediction. A state's shares are as our DFT code divides it among the atoms, and another division would give other shares.", "caution": "Some of these results are doubtful; see the notes after them.", "zero_of_the_shifts": "The blank only adds HfO₂ to HfO₂, which should shift nothing, yet its vacuum step lies 0.26 ± 0.05 V from that of the stack with no layer, for an unknown cause. So the zero of these shifts is unsure by about that much, and those from the blank were mostly more negative than the measured ones.", "threshold_shift_of_all_cells_V": {"mean": -0.396, "standard_error": 0.062, "cells": 128, "mean_from_the_stack_with_no_layer": -0.131}, "r2SCAN": {"vacuum_step_hafnia_less_silica_eV": -0.597, "slab_gap_eV": 4.057, "highest_filled_state_shares": {"O": 0.94, "Si": 0.0, "Hf": 0.02, "Dy": 0.04, "Sm": 0.0}, "lowest_empty_state_shares": {"O": 0.55, "Si": 0.07, "Hf": 0.21, "Dy": 0.12, "Sm": 0.06}, "threshold_shift_V": -0.988, "largest_force_left_eV_per_angstrom": 0.656, "dopants": {"Dy": {"effective_coordination_number": 4.73, "oxygen_bond_angstrom": 2.233, "share_of_its_oxygens_on_Si": 0.61, "share_of_its_oxygens_on_Hf": 0.43}, "Sm": {"effective_coordination_number": 7.11, "oxygen_bond_angstrom": 2.392, "share_of_its_oxygens_on_Si": 0.31, "share_of_its_oxygens_on_Hf": 0.69}}, "Si_O_Si_bridges": 41, "oxygens_on_one_Si": 14, "O_O_bonds": 0}, "structure_from_the_learned_potentials": {"cell_angstrom": [10.5, 10.5, 29.0], "elements": "O O Si O O O O Si O O O Si O O O Si O Si Si O O O O O O O Si O Si Si O O O Si O O Si O Si O Si O O O O Si O O Si O Si O O O O Si O O Si O O Si Si O O Si Si O Si Si O O O Hf O Hf O Hf Hf Hf Hf Hf O O O O O Hf O O O O O O O Hf O Hf O Hf O Hf O O Hf O Hf O Hf O O O Hf O O O O Hf O O O O O Hf O Hf Hf O O O Hf O Hf O O O O Hf O Hf O O O O Dy Dy O Sm O O Sm O O O Dy O O O Dy Dy Dy O O O", "tags": "01110110011110011111010011011001010100000110011000001100011110110000110111122212122222121112121122212221112212111122212212121121121111112222212111111111111111111111", "positions_angstrom": [[8.967, 6.445, 8.256], [7.415, 0.965, 12.825], [2.639, 2.512, 11.513], [4.866, 6.686, 9.978], [9.405, 0.626, 8.142], [8.46, 7.652, 13.053], [9.436, 4.89, 10.404], [9.169, 3.607, 6.387], [5.308, 5.463, 5.428], [3.191, 5.312, 14.632], [7.73, 8.408, 16.247], [7.593, 6.898, 11.908], [5.91, 9.709, 14.158], [7.286, 8.563, 8.02], [1.901, 3.538, 7.669], [1.742, 10.15, 10.916], [8.841, 2.85, 11.903], [2.046, 4.306, 9.071], [9.713, 10.412, 9.519], [2.882, 9.603, 9.873], [4.008, 9.13, 7.509], [3.627, 4.681, 9.165], [6.119, 5.39, 7.861], [0.86, 5.498, 8.929], [8.137, 0.369, 15.678], [5.233, 0.165, 11.65], [3.455, 10.267, 8.504], [6.668, 1.977, 10.457], [5.891, 0.43, 13.134], [6.698, 5.622, 6.309], [3.082, 10.198, 5.347], [0.67, 0.345, 9.932], [2.336, 0.606, 7.68], [8.835, 9.622, 16.383], [7.866, 4.524, 5.962], [2.238, 0.952, 11.763], [9.377, 0.523, 6.515], [7.292, 7.122, 5.953], [1.704, 3.716, 6.066], [3.676, 7.601, 5.213], [1.979, 0.696, 6.085], [1.088, 8.985, 11.786], [3.532, 7.058, 12.547], [3.804, 6.419, 7.393], [4.608, 0.813, 9.027], [3.125, 6.892, 14.158], [8.712, 0.4, 10.675], [8.884, 2.026, 6.063], [8.414, 7.812, 8.93], [9.402, 3.874, 7.972], [4.685, 5.792, 8.584], [0.396, 0.261, 5.938], [1.775, 3.339, 10.371], [2.638, 3.248, 12.939], [2.661, 4.949, 5.503], [9.754, 5.168, 8.877], [0.123, 4.007, 5.705], [7.786, 5.304, 12.199], [7.927, 1.582, 11.426], [6.044, 7.266, 12.277], [7.855, 7.367, 10.395], [7.172, 8.71, 6.386], [9.147, 4.444, 11.915], [4.188, 2.476, 11.014], [8.358, 9.813, 6.017], [4.127, 9.036, 5.892], [3.829, 6.07, 5.81], [2.122, 2.226, 5.509], [4.754, 6.421, 11.614], [5.166, 1.318, 10.475], [5.762, 9.239, 5.72], [9.63, 8.81, 9.273], [0.243, 1.779, 19.84], [9.027, 0.657, 19.643], [3.659, 1.752, 19.851], [3.742, 9.425, 22.252], [0.24, 5.544, 23.732], [1.989, 1.588, 23.356], [1.958, 0.659, 19.672], [7.237, 4.181, 22.262], [5.44, 5.825, 19.692], [1.99, 6.84, 23.36], [8.98, 5.591, 21.781], [7.242, 7.988, 23.787], [8.978, 0.34, 21.769], [0.24, 7.986, 23.783], [5.392, 1.931, 18.107], [0.24, 4.178, 22.258], [7.237, 9.654, 20.105], [0.645, 1.835, 14.849], [1.932, 1.985, 17.875], [5.493, 8.31, 21.971], [5.441, 4.54, 18.079], [1.989, 5.59, 21.777], [8.818, 9.811, 18.062], [0.27, 8.373, 18.456], [7.237, 2.736, 23.785], [7.239, 9.427, 22.252], [8.986, 3.064, 21.969], [8.982, 5.855, 19.702], [8.989, 8.31, 21.968], [0.239, 9.426, 22.254], [7.234, 0.294, 23.727], [0.231, 4.496, 20.081], [4.677, 5.506, 16.344], [0.293, 6.994, 19.96], [8.985, 1.59, 23.355], [5.488, 3.064, 21.971], [0.249, 3.383, 18.324], [5.491, 5.592, 21.779], [3.782, 9.75, 19.992], [5.987, 5.421, 14.976], [7.23, 3.198, 18.322], [3.964, 3.56, 16.23], [3.741, 0.291, 23.725], [1.991, 3.061, 21.966], [0.24, 2.734, 23.778], [7.2, 8.33, 18.419], [5.487, 0.341, 21.767], [3.74, 7.985, 23.783], [7.139, 4.432, 20.127], [1.99, 8.311, 21.968], [3.801, 6.987, 19.708], [5.491, 6.84, 23.365], [5.541, 7.078, 17.673], [3.668, 3.168, 18.349], [5.488, 1.586, 23.355], [9.149, 1.981, 17.895], [7.292, 1.71, 19.75], [0.232, 0.293, 23.725], [5.473, 0.546, 19.656], [4.206, 7.466, 15.26], [2.053, 5.943, 19.641], [0.142, 9.693, 20.09], [1.889, 7.28, 17.975], [0.032, 3.892, 16.347], [7.236, 5.544, 23.743], [8.988, 6.841, 23.364], [3.736, 2.733, 23.785], [3.74, 4.177, 22.259], [1.987, 0.338, 21.772], [7.138, 6.956, 19.88], [3.74, 5.543, 23.734], [3.789, 4.425, 20.102], [0.186, 7.419, 12.823], [1.294, 3.909, 14.601], [10.406, 9.309, 16.185], [3.727, 8.654, 17.961], [9.019, 7.298, 18.225], [1.601, 7.338, 14.334], [5.675, 0.861, 16.137], [3.713, 10.371, 16.297], [8.872, 4.476, 18.273], [1.744, 9.868, 18.132], [6.453, 7.7, 14.626], [10.318, 4.934, 12.938], [4.932, 4.906, 11.992], [7.054, 2.844, 16.327], [1.683, 0.418, 16.147], [9.042, 2.351, 15.672], [4.714, 3.763, 13.747], [2.076, 4.536, 18.193], [5.777, 9.821, 17.998], [5.214, 1.646, 13.977]]}, "structure_after_r2SCAN": {"cell_angstrom": [10.5, 10.5, 29.0], "elements": "O O Si O O O O Si O O O Si O O O Si O Si Si O O O O O O O Si O Si Si O O O Si O O Si O Si O Si O O O O Si O O Si O Si O O O O Si O O Si O O Si Si O O Si Si O Si Si O O O Hf O Hf O Hf Hf Hf Hf Hf O O O O O Hf O O O O O O O Hf O Hf O Hf O Hf O O Hf O Hf O Hf O O O Hf O O O O Hf O O O O O Hf O Hf Hf O O O Hf O Hf O O O O Hf O Hf O O O O Dy Dy O Sm O O Sm O O O Dy O O O Dy Dy Dy O O O", "tags": "01110110011110011111010011011001010100000110011000001100011110110000110111122212122222121112121122212221112212111122212212121121121111112222212111111111111111111111", "positions_angstrom": [[8.967, 6.445, 8.256], [7.397, 1.002, 12.808], [2.56, 2.436, 11.49], [4.762, 6.77, 9.902], [9.405, 0.626, 8.142], [8.239, 7.741, 13.0], [9.352, 4.832, 10.367], [9.169, 3.607, 6.387], [5.308, 5.463, 5.428], [2.81, 5.55, 14.507], [7.403, 8.25, 15.991], [7.478, 6.942, 11.824], [5.782, 9.592, 13.908], [7.286, 8.563, 8.02], [1.901, 3.538, 7.669], [1.69, 10.067, 10.904], [8.787, 2.994, 12.111], [2.046, 4.299, 9.072], [9.69, 10.458, 9.543], [2.845, 9.566, 9.846], [4.008, 9.13, 7.509], [3.635, 4.658, 9.144], [6.119, 5.39, 7.861], [0.86, 5.498, 8.929], [7.93, 0.204, 15.376], [5.362, 0.089, 11.413], [3.455, 10.267, 8.504], [6.65, 2.15, 10.491], [5.863, 0.349, 12.935], [6.698, 5.622, 6.309], [3.082, 10.198, 5.347], [0.665, 0.335, 9.923], [2.336, 0.606, 7.68], [8.562, 9.401, 16.005], [7.866, 4.524, 5.962], [2.224, 0.866, 11.746], [9.377, 0.523, 6.515], [7.292, 7.122, 5.953], [1.704, 3.716, 6.066], [3.676, 7.601, 5.213], [1.979, 0.696, 6.085], [0.946, 8.951, 11.78], [3.456, 7.238, 12.499], [3.804, 6.419, 7.393], [4.608, 0.813, 9.027], [2.987, 7.132, 14.083], [8.731, 0.611, 10.657], [8.884, 2.026, 6.063], [8.414, 7.812, 8.93], [9.402, 3.874, 7.972], [4.685, 5.792, 8.584], [0.396, 0.261, 5.938], [1.756, 3.281, 10.326], [2.476, 3.175, 12.912], [2.661, 4.949, 5.503], [9.754, 5.168, 8.877], [0.123, 4.007, 5.705], [7.642, 5.356, 12.13], [7.92, 1.741, 11.454], [5.921, 7.286, 12.129], [7.757, 7.349, 10.32], [7.172, 8.71, 6.386], [9.091, 4.617, 11.932], [4.149, 2.441, 11.065], [8.358, 9.813, 6.017], [4.127, 9.036, 5.892], [3.829, 6.07, 5.81], [2.122, 2.226, 5.509], [4.589, 6.509, 11.525], [5.188, 1.376, 10.426], [5.762, 9.239, 5.72], [9.559, 8.853, 9.35], [-0.08, 1.561, 19.461], [8.706, 0.447, 19.266], [3.303, 1.537, 19.478], [3.405, 9.211, 21.872], [-0.097, 5.33, 23.352], [1.652, 1.374, 22.975], [1.609, 0.418, 19.26], [6.9, 3.967, 21.882], [5.131, 5.614, 19.331], [1.653, 6.626, 22.98], [8.643, 5.377, 21.4], [6.905, 7.774, 23.407], [8.64, 0.126, 21.389], [-0.098, 7.772, 23.403], [5.07, 1.78, 17.78], [-0.098, 3.964, 21.877], [6.983, 9.456, 19.731], [0.424, 1.594, 14.63], [1.604, 1.76, 17.452], [5.155, 8.096, 21.591], [5.06, 4.33, 17.706], [1.652, 5.376, 21.397], [8.704, 9.578, 17.669], [-0.069, 8.122, 18.165], [6.9, 2.522, 23.405], [6.902, 9.213, 21.872], [8.649, 2.85, 21.588], [8.648, 5.638, 19.352], [8.652, 8.096, 21.588], [-0.099, 9.212, 21.874], [6.897, 0.08, 23.346], [-0.081, 4.27, 19.686], [4.368, 5.426, 16.081], [-0.019, 6.769, 19.641], [8.648, 1.376, 22.974], [5.151, 2.85, 21.591], [-0.121, 3.134, 17.959], [5.154, 5.378, 21.398], [3.425, 9.556, 19.602], [5.686, 5.305, 14.739], [6.946, 2.989, 17.933], [3.593, 3.456, 15.758], [3.404, 0.077, 23.345], [1.654, 2.847, 21.586], [-0.097, 2.52, 23.398], [6.91, 8.128, 18.125], [5.15, 0.127, 21.387], [3.403, 7.771, 23.402], [6.799, 4.217, 19.734], [1.653, 8.097, 21.588], [3.453, 6.74, 19.348], [5.154, 6.626, 22.985], [5.308, 6.853, 17.457], [3.326, 2.943, 18.003], [5.15, 1.372, 22.975], [8.783, 1.793, 17.531], [6.967, 1.488, 19.373], [-0.106, 0.079, 23.345], [5.137, 0.369, 19.299], [4.129, 7.476, 15.22], [1.721, 5.683, 19.244], [-0.152, 9.485, 19.742], [1.531, 6.995, 17.587], [-0.394, 3.708, 15.988], [6.899, 5.33, 23.362], [8.651, 6.627, 22.984], [3.399, 2.519, 23.404], [3.403, 3.963, 21.879], [1.65, 0.124, 21.392], [6.834, 6.752, 19.583], [3.402, 5.329, 23.354], [3.415, 4.194, 19.708], [-0.037, 7.672, 13.191], [1.453, 3.575, 14.905], [10.019, 8.909, 15.502], [3.415, 8.449, 17.555], [8.699, 7.074, 17.891], [1.699, 8.003, 14.366], [5.454, 0.65, 15.821], [3.427, 10.264, 16.0], [8.546, 4.29, 17.913], [1.324, 9.627, 17.688], [6.236, 7.544, 14.384], [10.19, 5.327, 12.876], [4.655, 4.987, 11.877], [6.782, 2.71, 15.933], [1.36, -0.069, 15.608], [8.765, 2.192, 15.133], [4.571, 3.668, 13.527], [1.73, 4.305, 17.718], [5.5, 9.628, 17.695], [5.06, 1.543, 13.678]]}, "notes_on_the_results": {"known_limit": "Where our DFT code holds a lanthanide's 4f shell in the core, it uses pslibrary's PAW files with an added f projector. That projector was set by agreement with VASP, so a repeat in VASP isn't wholly independent. "}, "run_times": ["melt and quench of 2 cells with the learned potential PET-MAD, 64 runs (164 atoms): 2,102 to 5,793 s each on 4 vCPUs (AMD EPYC, Intel Xeon).", "r²SCAN relaxation in our DFT code, 128 runs (164 atoms): 162 to 1,256 s each on 16 vCPUs (AMD EPYC, Intel Xeon).", "HSE06 single point in our DFT code, 4 runs (164 atoms): 432 to 1,277 s each on 16 vCPUs (AMD EPYC, Intel Xeon)."]}